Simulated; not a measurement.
{"material": "OsO₂ on GaP(110)", "family": "metallic compounds on III–V and II–VI semiconductors", "design": {"semiconductor": "GaP", "face": "(110)", "contact": "OsO2"}, "name": "OsO₂ on GaP(110)", "semiconductor": "GaP", "semiconductor_face": "(110)", "contact": "OsO2", "contact_structure": "relaxed from COD 9007542", "contact_space_group": "P4_2/mnm", "spin": "none, so any magnetic order is left out", "terminating_element": null, "segregated_element": null, "method": "Periodic cells of alternating semiconductor and contact, each with two interfaces and its own orientation of the contact, which takes the strain. The learned potential PET-MAD chose each cell's endings and arrangement. Our DFT code then relaxed all but the semiconductor's middle in r²SCAN (PAW, 480 eV). A barrier joins r²SCAN's Fermi level to the bulk's HSE06 band edges through the electrostatic potential in that middle, with spin–orbit coupling in the valence edge. It and the interface energy are means of the cell's two interfaces. The interface energy is against the bulk semiconductor and the strained contact, whose strain energy is the learned potential's, at the chemical potentials given, which are in the middle of any range that is left free, and against the pure element for any added atoms. That with no reservoir has each cell at the potentials that favour it least, of those that the two crystals allow. A relaxation has settled once its forces are under 0.12 eV/Å and the next step promises under 0.03 eV, or once they are under 0.35 eV/Å and two steps have gained under 0.03 eV.", "check_against_measurements": {"summary": "This method failed its comparison with measurements on such contacts. Against 47 published barriers of cleanly laid contacts on III–V crystals, nearly all pure metals and two on an antimony-covered face, it was 0.30 eV off (root mean square), and 0.19 eV too low on average. The difference between two contacts on one crystal was 0.22 eV off, which is worse than the 0.17 eV of predicting none, though the difference between two semiconductors under one metal did beat that. These compounds, the ordered alloys and interface energies are unchecked. So these values are this method's, and aren't known to be a real contact's.", "properties": {}}, "notes": ["every interface is clean and at 0 K; the search lets the outer 3 to 4 Å of each crystal mix, which for a reactive metal can take up most or all of the contact, as that may be only 11 Å thick", "the search is short and can miss the lowest arrangement, and the barriers have no image lowering or band bending", "the k-mesh is shifted to leave out the zone's centre, so states at a band's very edge aren't sampled; a negative barrier means that the Fermi level lies in the band, and its size is rough", "VASP supplied the band edges' small steps from the k-mesh to the true extrema, and the spin–orbit shift"], "caution": "Some of these results are doubtful; see the notes after them.", "electron_barrier_eV": 1.1, "hole_barrier_eV": 1.14, "hse06_band_gap_eV": 2.23, "interface_energy_J_per_m2": -2.1, "interface_energy_with_no_reservoir_J_per_m2": -0.5, "values_are": "means over the cells", "cells_without_a_result": 0, "barrier_standard_error_eV": 0.26, "barrier_standard_error_is": "from the difference between a cell's two interfaces", "chemical_potentials_against_the_elements_eV": {"Ga": -0.53, "P": -0.53, "Os": -1.57, "O": -0.79}, "cells": [{"contact_face": "(100)", "contact_strains_percent": [-0.4, -1.5], "area_angstrom2": 42.0, "formula": "Ga28O38Os14P27", "electron_barrier_eV": 1.1, "hole_barrier_eV": 1.14, "interface_energy_J_per_m2": -2.1, "rough_electron_barriers_at_the_semiconductors_upper_and_lower_faces_from_the_field_in_its_middle_eV": [1.36, 0.84], "k_mesh": [6, 4, 1], "largest_force_eV_per_angstrom": 0.073, "relaxation_settled": true, "thickest_mixed_layer_angstrom": 0.9, "contact_atoms": 52, "contact_atoms_over_3.6_angstrom_from_the_semiconductors": 29, "structure_from_the_learned_potential": {"lattice_angstrom": [[0.0, 5.45, 0.0], [-7.707, 0.0, 0.0], [-1.394, 0.705, 39.098]], "species": ["O", "O", "O", "O", "O", "O", "Os", "Os", "O", "O", "O", "O", "O", "P", "Ga", "Ga", "O", "P", "Ga", "P", "Ga", "Ga", "Ga", "P", "P", "Ga", "P", "Ga", "P", "Ga", "P", "Ga", "P", "Ga", "P", "Ga", "P", "Ga", "P", "Ga", "P", "Ga", "P", "Ga", "P", "Ga", "P", "Ga", "P", "Ga", "P", "Ga", "P", "P", "P", "Ga", "Ga", "Ga", "P", "Ga", "P", "Ga", "P", "P", "Ga", "O", "O", "Ga", "Ga", "P", "P", "O", "O", "O", "O", "O", "O", "Os", "Os", "Os", "O", "O", "O", "O", "O", "O", "Os", "Os", "Os", "O", "O", "O", "O", "O", "O", "Os", "Os", "Os", "O", "O", "O", "O", "O", "O", "Os", "Os", "Os"], "cartesian_positions_angstrom": [[-1.983, 5.471, -15.367], [-4.479, 3.695, -15.176], [-7.172, 1.927, -15.133], [-4.604, 0.981, -14.766], [-2.117, 2.532, -14.714], [-6.836, 4.737, -14.67], [-3.726, 2.495, -13.834], [-6.335, 0.822, -13.783], [-5.488, 2.392, -12.942], [-3.003, 1.043, -12.475], [-5.153, 5.088, -12.422], [-0.093, 1.54, -12.357], [-2.886, 3.852, -12.383], [-3.706, 5.185, -11.921], [-1.538, 2.516, -11.6], [-6.509, 2.618, -11.41], [-0.135, 3.892, -11.03], [-5.837, 1.313, -9.6], [-0.031, 5.274, -9.687], [-1.846, 1.389, -9.565], [-3.798, 5.566, -9.616], [-5.809, 2.701, -7.689], [-1.886, 2.744, -7.654], [-3.858, 4.066, -7.786], [-7.694, 4.091, -7.658], [-3.854, -0.029, -5.806], [-5.762, 1.355, -5.769], [0.008, 0.023, -5.759], [-1.939, 1.349, -5.77], [-1.927, 2.725, -3.854], [-3.854, 4.088, -3.854], [-5.781, 2.725, -3.854], [0.0, 4.088, -3.854], [0.0, 0.0, -1.927], [-1.927, 1.362, -1.927], [-3.854, 0.0, -1.927], [-5.781, 1.362, -1.927], [-5.781, 2.725, 0.0], [0.0, 4.088, 0.0], [-1.927, 2.725, 0.0], [-3.854, 4.088, 0.0], [-3.854, 0.0, 1.927], [-5.781, 1.362, 1.927], [0.0, 0.0, 1.927], [-1.927, 1.362, 1.927], [-1.927, 2.725, 3.854], [-3.854, 4.088, 3.854], [-5.781, 2.725, 3.854], [0.0, 4.088, 3.854], [-0.011, -0.003, 5.786], [-1.929, 1.362, 5.79], [-3.848, -0.006, 5.779], [-5.785, 1.351, 5.759], [-3.85, 4.061, 7.695], [-0.017, 4.102, 7.731], [-5.81, 2.728, 7.66], [-1.911, 2.713, 7.729], [-3.818, 5.517, 9.549], [-5.806, 1.276, 9.512], [-0.061, 5.412, 9.728], [-1.927, 1.398, 9.693], [-5.721, 2.808, 11.212], [-3.87, 4.18, 11.447], [-7.691, 3.913, 11.568], [-2.048, 2.772, 11.64], [-5.325, 2.143, 12.919], [-1.322, 0.451, 12.949], [-4.307, 4.706, 13.696], [-7.591, 4.842, 13.746], [-1.942, 1.635, 13.725], [-5.81, 0.992, 13.824], [-0.88, 2.348, 14.627], [-5.973, 4.054, 14.634], [-3.042, 0.959, 14.644], [-3.475, 3.753, 15.11], [-5.884, 1.527, 15.347], [-0.69, 5.171, 15.453], [-5.172, 3.303, 16.203], [-2.536, 5.127, 16.231], [-0.04, 1.424, 16.279], [-4.387, 4.915, 17.03], [-6.96, 3.066, 17.084], [-1.79, 1.267, 17.16], [-4.374, 2.211, 17.617], [-1.836, 3.997, 17.632], [-6.94, 0.369, 17.665], [-0.025, 4.195, 18.489], [-5.151, 0.567, 18.484], [-2.598, 2.391, 18.512], [-0.808, 2.594, 19.376], [-5.946, 4.402, 19.353], [-3.37, 0.76, 19.358], [-0.798, 5.315, 19.904], [-5.945, 1.677, 19.896], [-3.381, 3.497, 19.91], [-2.578, 5.106, 20.768], [-0.015, 1.48, 20.766], [-5.174, 3.293, 20.757], [-6.96, 3.114, 21.674], [-4.358, 4.88, 21.613], [-1.796, 1.276, 21.629], [-1.807, 4.019, 22.209], [-6.914, 0.354, 22.135], [-4.372, 2.149, 22.11], [-0.037, 4.253, 23.118], [-5.119, 0.537, 23.006], [-2.617, 2.365, 23.067]]}, "structure_relaxed_in_r2scan": {"lattice_angstrom": [[0.0, 5.45, 0.0], [-7.707, 0.0, 0.0], [-1.399, 0.724, 39.094]], "species": ["O", "O", "O", "O", "O", "O", "Os", "Os", "O", "O", "O", "O", "O", "P", "Ga", "Ga", "O", "P", "Ga", "P", "Ga", "Ga", "Ga", "P", "P", "Ga", "P", "Ga", "P", "Ga", "P", "Ga", "P", "Ga", "P", "Ga", "P", "Ga", "P", "Ga", "P", "Ga", "P", "Ga", "P", "Ga", "P", "Ga", "P", "Ga", "P", "Ga", "P", "P", "P", "Ga", "Ga", "Ga", "P", "Ga", "P", "Ga", "P", "P", "Ga", "O", "O", "Ga", "Ga", "P", "P", "O", "O", "O", "O", "O", "O", "Os", "Os", "Os", "O", "O", "O", "O", "O", "O", "Os", "Os", "Os", "O", "O", "O", "O", "O", "O", "Os", "Os", "Os", "O", "O", "O", "O", "O", "O", "Os", "Os", "Os"], "cartesian_positions_angstrom": [[-1.959, 5.415, -15.353], [-4.476, 3.677, -15.193], [-7.175, 1.909, -15.151], [-4.598, 0.95, -14.783], [-2.149, 2.465, -14.771], [-6.826, 4.718, -14.714], [-3.733, 2.476, -13.857], [-6.344, 0.789, -13.8], [-5.474, 2.361, -12.948], [-3.018, 0.996, -12.48], [-5.179, 5.048, -12.406], [-0.103, 1.564, -12.347], [-2.92, 3.814, -12.391], [-3.724, 5.155, -11.926], [-1.553, 2.518, -11.613], [-6.513, 2.645, -11.443], [-0.147, 3.902, -11.024], [-5.841, 1.337, -9.618], [-0.036, 5.297, -9.721], [-1.856, 1.396, -9.569], [-3.805, 5.566, -9.624], [-5.811, 2.708, -7.699], [-1.884, 2.751, -7.661], [-3.857, 4.076, -7.781], [-7.694, 4.108, -7.677], [-3.854, -0.025, -5.806], [-5.763, 1.364, -5.775], [0.009, 0.024, -5.764], [-1.936, 1.357, -5.773], [-1.927, 2.725, -3.854], [-3.854, 4.088, -3.854], [-5.781, 2.725, -3.854], [0.0, 4.088, -3.854], [0.0, 0.0, -1.927], [-1.927, 1.362, -1.927], [-3.854, 0.0, -1.927], [-5.781, 1.362, -1.927], [-5.781, 2.725, 0.0], [0.0, 4.088, 0.0], [-1.927, 2.725, 0.0], [-3.854, 4.088, 0.0], [-3.854, 0.0, 1.927], [-5.781, 1.362, 1.927], [0.0, 0.0, 1.927], [-1.927, 1.362, 1.927], [-1.927, 2.725, 3.854], [-3.854, 4.088, 3.854], [-5.781, 2.725, 3.854], [0.0, 4.088, 3.854], [-0.008, -0.002, 5.794], [-1.927, 1.363, 5.789], [-3.85, -0.005, 5.786], [-5.784, 1.356, 5.762], [-3.848, 4.063, 7.699], [-0.014, 4.106, 7.739], [-5.808, 2.731, 7.672], [-1.909, 2.717, 7.73], [-3.814, 5.514, 9.556], [-5.799, 1.283, 9.528], [-0.05, 5.413, 9.743], [-1.92, 1.397, 9.691], [-5.714, 2.805, 11.237], [-3.86, 4.184, 11.457], [-7.685, 3.916, 11.585], [-2.043, 2.77, 11.635], [-5.337, 2.15, 12.948], [-1.332, 0.425, 12.986], [-4.272, 4.767, 13.703], [-7.585, 4.845, 13.779], [-1.94, 1.634, 13.74], [-5.804, 1.001, 13.862], [-0.874, 2.364, 14.632], [-5.988, 4.087, 14.695], [-3.047, 0.973, 14.669], [-3.485, 3.782, 15.114], [-5.89, 1.568, 15.372], [-0.711, 5.197, 15.475], [-5.164, 3.326, 16.217], [-2.532, 5.115, 16.256], [-0.03, 1.426, 16.281], [-4.398, 4.932, 17.036], [-6.95, 3.06, 17.081], [-1.786, 1.266, 17.152], [-4.376, 2.208, 17.602], [-1.826, 3.983, 17.623], [-6.939, 0.368, 17.649], [-0.016, 4.19, 18.474], [-5.158, 0.572, 18.484], [-2.599, 2.387, 18.499], [-0.808, 2.599, 19.385], [-5.947, 4.406, 19.355], [-3.37, 0.754, 19.358], [-0.798, 5.316, 19.88], [-5.954, 1.679, 19.883], [-3.386, 3.493, 19.891], [-2.578, 5.099, 20.749], [-0.02, 1.477, 20.757], [-5.177, 3.292, 20.744], [-6.952, 3.114, 21.661], [-4.362, 4.889, 21.605], [-1.819, 1.263, 21.623], [-1.795, 4.012, 22.17], [-6.91, 0.344, 22.103], [-4.366, 2.14, 22.085], [-0.032, 4.236, 23.096], [-5.114, 0.546, 23.01], [-2.597, 2.357, 23.033]]}}], "notes_on_the_results": {"notes": ["a negative interface energy may mean that the two crystals gain by reacting, or may come from where a free chemical potential was put in its range. The barrier is that of the arrangements found, and another search could give a different one", "the search could add or remove atoms at the chemical potentials given, as if from a reservoir, and the interface energy includes what that gained; had the two crystals been their only source, with pure elements left over, the same cells would give −0.50 J/m², or less if those elements reacted in turn"]}, "run_times": ["structure search with the learned potential PET-MAD, 3 runs (107 to 173 atoms): 681 to 1,036 s each on 16 vCPUs (AMD EPYC).", "r²SCAN relaxation in our DFT code (107 atoms): 126 s on 16 vCPUs (AMD EPYC).", "r²SCAN single point in our DFT code (107 atoms): 308 s on 16 vCPUs (AMD EPYC)."]}